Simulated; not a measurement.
{"formula": "Rb3MoH7", "space_group": "Fmm2", "property": "Bader charges", "method": {"name": "r²SCAN, with Bader's analysis of the density", "program": "our DFT code", "known_error": "In our tests on over 100 crystals, our DFT code's and VASP's mean charges of an element differed by 0.01 e in the median, and by about 0.3 e at most, in perchlorates, where our DFT code's match a calculation with all the electrons."}, "notes": ["Sites are numbered by element in the order of the structure's list, and are given only where an element's atoms differ by 0.05 e or more.", "A Bader charge is not an oxidation state: in a salt it's usually smaller, and in an alloy it also counts how the atoms share the space.", "Our own script averages the atoms' charges, and gives any maximum of the density on a bond between two like atoms of a non-metal or metalloid to those atoms.", "The remaining notes are on the crystal's structure and ground state.", "r²SCAN can choose the wrong magnetic order, or give one to a crystal that really has none."], "caution": "The crystal's structure or ground state is in some doubt; see the notes after the results.", "values": {"mean_charges_e": {"Rb": 0.81, "Mo": 1.35, "H": -0.54}, "charges_of_unlike_sites_e": {"H1": -0.54, "H2": -0.61, "H3": -0.49, "H4": -0.52}, "mean_basin_volumes_Å3": {"Rb": 28.6, "Mo": 15.8, "H": 11.8}}, "structure": {"cell": {"a": 8.992, "b": 9.353, "c": 8.77}, "sites": [["Rb", "4a", 0, 0, 0], ["Rb", "8b", 0.25, 0.25, 0.2337], ["Mo", "4a", 0, 0, 0.4784], ["H", "4a", 0, 0, 0.6855], ["H", "8c", 0, 0.2003, 0.4772], ["H", "8d", 0.1119, 0, 0.3123], ["H", "8d", 0.1925, 0, 0.5351]], "relaxed_in": "r²SCAN", "starting_structure": "a calculated one from the Alexandria database"}, "ground_state": {"method": "r²SCAN", "program": "our DFT code", "energy_above_hull_meV_per_atom": 33, "magnetic_order": "antiferromagnetic"}, "notes_on_the_results": {"notes": ["The remaining notes are on the crystal's structure and ground state.", "Without a U, the gap in r²SCAN of a compound with moments on an open d shell can be several times too narrow."]}, "run_times": {"this_property": ["Our DFT code, r²SCAN single point with Bader charges (22 atoms, 108 k-points, spin-polarised): 13 s on 16 vCPUs (AMD EPYC)."]}}